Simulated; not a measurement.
{"film": "amorphous In–Ga oxide (In:Ga = 2:1)", "defect": "an oxygen vacancy", "series": "Oxygen vacancies in amorphous In–Ga oxide (In:Ga = 2:1), from site to site", "method": "Plane-wave PAW DFT in our DFT code, at the one k-point (¼, ¼, ¼) and at the film's own fixed lattice. r²SCAN found the structures, with the middle of a smooth cutoff at 330 eV in the searches and then at 540 eV. HSE06, DD-PBE0 and HISS are single points at those structures, at 510 eV. DD-PBE0 has 1/ε∞ = 0.259 of exact exchange, by the film's calculated ε∞, and HISS is a double range-separated hybrid. An even number of electrons was relaxed without spin, and then tested for a lower magnetic state in r²SCAN, but in the hybrids only at saddles with a narrow gap. \"HSE06, relaxed\" is no single point, but has each structure converged again in HSE06. At each charge DFT relaxed starting structures about the site, and for a full shell that stayed there a learned potential proposed more. The lowest form at the site was taken, which needn't be the lowest in the cell. Where hops were searched, it then settled, step by step, into any lower minimum that it reaches with its electrons kept, either over less than 0.2 eV or, if that minimum is no hop away, by a way no higher than its lowest hop. Values are for the settled form unless they say otherwise. A vacancy lies at that O site of the perfect film which is left over when all O are matched to those by the least movement, so it can move while trapped electrons stay on some of the same metals. An ionised one often settles at another site, and its main level then includes that move. Annealing, which wasn't done, would let an ionised one find lower sites and the glass close up further about it, and so raise its levels. A formation energy has the Fermi level at the conduction edge, counts O from ½O₂ and H from ½H₂ at rest, and has Kumagai and Oba's correction for a charge's images. A level (q/q′) is the Fermi level at which those charges tie. Levels are counted from the same method's conduction edge in the perfect cell, with its atoms at rest, so a negative one is in the gap and a positive one in the band. That edge is at Γ, from a 2×2×2 mesh. Electrons that spread over more than a quarter of the atoms are the band's, and give no value. Atoms' shares and charges, lengths and harmonic wavenumbers are r²SCAN's. A free energy adds the ideal gas and three modes for each atom that comes or goes, and no other change in the film's vibrations or edges. To see whether the glass itself had relaxed, each full shell's form was undone, with any missing O put back in the best of up to 25 holes. A form one hop away wasn't, and may include such a gain. It's the end of one of the lowest few hops, and others may end lower. In, Ga and Zn count as bonded to O within 2.65, 2.35 and 2.5 Å, and to H within 2.45, 2.2 and 2.25. A bond to O is broken or made if it passes that by 0.15 Å on both sides. Coordinates are in Å from the O, the vacant site, the H or the middle of two H.", "film's_making": "The film is modelled by 8 cubic, periodic and stoichiometric cells of 180 atoms, with no surface and no hydrogen of their own. A learned potential cooled each from a melt, at 10 K/ps from 1,900 to 700 K, at no pressure. r²SCAN relaxed the cells to zero pressure, though a cube keeps a shear stress of about 1 GPa, and aged them: it put a vacancy (neutral, and +2) or a proton at each O, or a hydride beside each metal atom, relaxed, undid that and relaxed again, and kept any form that was over 0.04 eV lower with no O–O or metal–metal bond. A wider search can still find lower ones. A sputtered or ALD film isn't made so, and its structure may differ.", "known_errors": "At 34 sites r²SCAN's search was repeated with twice the effort and another seed. Of their 60 forms, 49 kept their energy within 0.05 eV. Seven came out lower, by up to 0.4 eV (about 30% of r²SCAN's gap), and four higher, by up to 0.75. Forms in five compositions were relaxed again in cells eight times as large, in r²SCAN at the lower cutoff and with no new search. Some bare vacancies then gave their electrons to the band, and fell by 0.4 to 1.5 eV (30% of r²SCAN's gap or more), so the small cell can hold forms that a film wouldn't. They were all three neutral ones whose filled level lay within 0.3 eV of the conduction edge, three of 13 from there to 0.7, and seven of nine at +1 within 0.6, but none of 13 deeper forms. With electrons kept at the defect, 39 levels moved by 0.05 eV (root mean square; 4% of that gap), and 81 formation energies by 0.06, but 20 others, in which more than five atoms move over 0.5 Å, by 0.18 (15%). At the same structures, 16 r²SCAN levels differed in VASP by 0.04 eV, and 40 formation energies by 0.07 (root mean squares; 3 and 5% of the gap). From each method's conduction edge, 29 levels lay on average 0.57 eV higher in r²SCAN than in the RPA with G₀W₀'s edge, and 0.40 higher in HSE06 (19 and 14% of G₀W₀'s gap). DD-PBE0's and HISS's differed from the RPA's by 2 and 5% of it (root mean squares), though their gaps are 17% wider. Where the ionised vacancy barely stays at its site, how far it settles depends on the search. ", "lab_check": "We found no measured thermodynamic level or formation energy of this defect in an amorphous film, so those and their trends with composition are unchecked. In crystalline ZnO, each method makes the vacancy deep, with no stable +1 charge, as is observed. Its filled level's depth there was 32% (1.0 eV) less than its absorption peak's energy in HSE06, which misses our bar of 0.8 eV, and 9 to 11% less in DD-PBE0 and HISS. With no bar set, 53 neutral vacancies' filled levels in amorphous InGaZnO₄ were compared with the mean optical depths of states in two sorts of transistor, which were put down to vacancies only by comparison with DFT. On average HSE06's were 17 and 31% too shallow, DD-PBE0's 36 and 13% too deep, and HISS's within 15%. HSE06's gap of amorphous InGaZnO₄ is 21% under measured ones, and DD-PBE0's and HISS's are 8 to 9% over.", "cell": {"atoms": "In48 Ga24 O108", "side_Å": 13.19, "film's_density_g/cm³": 6.44}, "site": "cell 4, site 168 (InGa2), an O that was chosen at random, apart from its cell's others", "that_O_in_the_perfect_film": {"its_metals_(and_how_many_O_each_has)": "Ga at 1.91 Å (5 O), Ga at 1.92 Å (5 O), In at 2.10 Å (6 O)", "Bader_charge_e": -1.29, "electron's_potential_energy_over_the_mean_at_O_eV": 0.03, "atoms_within_3.5_Å_xyz": "O 0.00 0.00 0.00; Ga 1.26 -0.20 1.41; Ga -1.56 -0.66 0.91; In 1.02 -1.03 -1.52; O -0.20 -1.57 1.96; O 2.20 1.40 1.17; O -0.73 -0.55 -2.71; Ga -2.11 0.50 -2.00; O -2.13 0.75 1.93; O 0.03 -2.89 -0.87; O -3.00 0.05 -0.42; O 2.98 -0.36 -0.94; O 0.09 3.23 0.00; O 2.46 -1.80 1.07; O -2.52 -2.30 0.72"}, "cell's_gap_eV": {"r²SCAN": 1.5, "HSE06": 2.51, "DD-PBE0": 3.29, "HISS": 3.47, "HSE06, relaxed": 2.59}, "calculated_static_permittivity_in_the_correction": 14.8, "charges": [{"charge": "+2", "starting_structures": "28, of which 6 went to another place or bonding", "film's_change": {"furthest_move": "In by 1.22 Å", "move_over_0.5_Å": "1 In, 2 Ga and 2 O", "bonds_broken": "2 In–O and 1 Ga–O", "bonds_made": "2 In–O and 2 Ga–O"}, "atoms_within_3.5_Å_xyz": "Ga 0.55 0.29 2.02; In 1.17 -1.12 -1.50; O -0.22 -1.49 1.72; O -1.25 0.81 1.99; Ga -2.03 -0.82 1.35; O -0.62 -0.48 -2.47; O 1.81 1.43 1.30; Ga -2.08 0.51 -1.79; O -2.83 -0.07 -0.20; O 0.09 -2.87 -0.89; O 2.95 -0.32 -0.87; O 0.00 3.21 0.00; O 2.64 -2.05 1.02", "formation_energy_eV": {"r²SCAN": 2.99, "HSE06": 3.22, "DD-PBE0": 3.93, "HISS": 4.43, "HSE06, relaxed": 3.32}, "of_which_the_images'_correction_in_r²SCAN_eV": 0.33, "a_lower_form_one_hop_away": {"hop": "the vacancy moves", "barrier_in_r²SCAN_eV": 0.23, "formation_energy_eV": {"r²SCAN": 2.29, "HSE06": 2.4, "DD-PBE0": 3.1, "HISS": 3.4, "HSE06, relaxed": 2.51}}}, {"charge": "+1", "starting_structures": "5, of which 3 gave electrons to the conduction band", "trapped_electrons": {"of_the_highest_filled_level": "In with 5 O has 17% (and gains 0.30 e), Ga with 4 O has 11% (and gains 0.20 e)", "closest_of_those_metals": "In–Ga at 3.04 Å, against 3.06 in the perfect film"}, "film's_change": {"furthest_move": "Ga by 0.67 Å", "move_over_0.5_Å": "1 Ga and 1 In", "bonds_broken": "1 In–O", "bonds_made": "1 In–O"}, "trapped_electrons'_Kohn–Sham_level_eV": {"r²SCAN": -0.04, "HSE06": -0.32, "DD-PBE0": -0.98, "HISS": -0.67}, "formation_energy_eV": {"r²SCAN": 3.61, "HSE06": 3.72, "DD-PBE0": 4.11, "HISS": 4.62}, "of_which_the_images'_correction_in_r²SCAN_eV": 0.09}, {"charge": "0", "starting_structures": "34, of which 5 gave electrons to the conduction band", "trapped_electrons": {"of_the_highest_filled_level": "In with 5 O has 20% (and gains 0.61 e), Ga with 4 O has 16% (and gains 0.46 e)", "closest_of_those_metals": "In–Ga at 2.66 Å, against 3.06 in the perfect film"}, "film's_change": {"furthest_move": "Ga by 0.84 Å", "move_over_0.5_Å": "1 Ga", "bonds_broken": "1 Ga–O", "bonds_made": "1 Ga–O"}, "atoms_within_3.5_Å_xyz": "In 0.93 -0.80 -1.25; Ga 1.27 -0.24 1.32; O -0.25 -1.53 1.92; Ga -1.98 -0.92 1.60; O -0.77 -0.48 -2.60; O 2.14 1.42 1.18; O -2.08 0.86 1.85; O 0.00 -2.86 -0.85; Ga -2.22 0.54 -1.94; O 0.08 3.19 -0.01; O -3.21 0.12 -0.43; O 3.08 -0.36 -0.93; O 2.54 -1.87 1.09", "trapped_electrons'_Kohn–Sham_level_eV": {"r²SCAN": -0.23, "HSE06": -0.67, "DD-PBE0": -1.36, "HISS": -1.08}, "formation_energy_eV": {"r²SCAN": 3.83, "HSE06": 3.67, "DD-PBE0": 3.71, "HISS": 4.16}}], "level_(+2/0)_from_the_conduction_edge_eV": {"r²SCAN": 0.42, "HSE06": 0.22, "DD-PBE0": -0.11, "HISS": -0.14}, "that_level_with_the_lower_forms_one_hop_away_eV": {"r²SCAN": 0.77, "HSE06": 0.63, "DD-PBE0": 0.31, "HISS": 0.38}, "stable_charge_at_the_conduction_edge,_before_any_hop": {"r²SCAN": "+2", "HSE06": "+2", "DD-PBE0": "0", "HISS": "0"}, "those_methods_agree_on_it": false, "levels_with_every_charge_at_the_chosen_site_eV": {"(+2/+1)": {"r²SCAN": 0.62, "HSE06": 0.5, "DD-PBE0": 0.18, "HISS": 0.19}, "(+1/0)": {"r²SCAN": 0.22, "HSE06": -0.05, "DD-PBE0": -0.4, "HISS": -0.46}}, "correlation_energy_U_there,_the_second_electron's_level_less_the_first's_eV": {"r²SCAN": -0.4, "HSE06": -0.55, "DD-PBE0": -0.58, "HISS": -0.65}, "notes": ["At charge +2, the film doesn't go back once the defect is undone, but in r²SCAN stays 0.48 eV over where it began.", "At charge +1, in r²SCAN, HSE06 and relaxed HSE06, the highest filled level lies over the conduction edge or within 0.6 eV of it, so in a larger cell the band may take its electrons.", "At charge +1, relaxing in HSE06 led to another structure, with a move of 0.8 Å, so that has no value.", "At charge 0, in r²SCAN, the highest filled level lies over the conduction edge or within 0.3 eV of it, so in a larger cell the band may take its electrons.", "At charge 0, relaxing in HSE06 led to another structure, with a move of 0.8 Å, so that has no value.", "In DD-PBE0 and HISS, the other charge is the stable one after that hop."], "note_on_the_runs": "A run of rough relaxations has up to four, with the time of all and the steps of the longest.", "run_times": ["rough r²SCAN relaxations of a search, in our DFT code, 28 runs (179 to 180 atoms): 66 to 853 s each on 8 vCPUs (AMD EPYC, Intel Xeon).", "relaxations with a learned potential, and not DFT, 2 runs (179 atoms): 6 to 8 s each on one shared H100.", "r²SCAN relaxation and single point, in our DFT code, 4 runs (179 to 180 atoms): 238 to 339 s each on 8 vCPUs (AMD EPYC).", "single points in HSE06, DD-PBE0, HISS, with the search for lower states, in our DFT code, 4 runs (179 to 180 atoms): 40 to 144 s each on one H200.", "HSE06 relaxation and single point, in our DFT code, 4 runs (179 to 180 atoms): 21 to 60 s each on one H200.", "rough r²SCAN relaxations of a search, in our DFT code, 2 runs (179 atoms): 264 to 494 s each on 4 vCPUs (Intel Xeon).", "the molecule O₂ in each method, in our DFT code (2 atoms): 82 s on one H200.", "r²SCAN force constants by finite differences, in our DFT code (180 atoms): 199 s on 8 vCPUs (AMD EPYC).", "rough r²SCAN relaxations of a search, in our DFT code (180 atoms): 8 s on one H200.", "r²SCAN relaxation and single point, in our DFT code (180 atoms): 13 s on one H200.", "single points in r²SCAN, HSE06, DD-PBE0, HISS, with the search for lower states, in our DFT code (180 atoms): 131 s on one H200.", "single points in HSE06, with the search for lower states, in our DFT code (180 atoms): 43 s on one H200."]}